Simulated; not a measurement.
{"formula": "La(BH4)3", "space_group": "Fm-3c", "property": "spin–orbit splittings at the band edges", "method": {"name": "r²SCAN with spin–orbit coupling", "program": "dft", "known_error": "In our tests on 11 semiconductors with no atom heavier than tellurium, r²SCAN's split-off energies were typically 5% under the measured ones (in Carrier and Wei, arXiv:cond-mat/0403409), while its gaps are usually too narrow, and its spin splittings have had only one test against measurement (Sakano et al., arXiv:1205.3005)."}, "notes": ["The bands, and so the gap, were made self-consistent with spin–orbit coupling, with no atom moved.", "The crystal has an inversion, which with time reversal keeps every level twofold, so no band's spins are split.", "Coordinates of k are in the reciprocal axes of the conventional cell.", "The remaining notes are on the crystal's structure and ground state.", "The gap in r²SCAN is typically 20 to 30% too narrow, by our tests."], "structure": {"cell": {"a": 11.667}, "sites": [["La", "8b", 0, 0, 0], ["B", "24c", 0.25, 0, 0], ["H", "96i", 0, 0.0873, 0.1917]], "relaxed_in": "r²SCAN", "starting_structure": "a calculated one from the Open Quantum Materials Database"}, "values": {"r²SCAN_gap_without_the_coupling_eV": 5.31, "r²SCAN_gap_with_the_coupling_eV": 5.25, "valence_top_at": "Γ", "conduction_bottom_at": "near k = (0.12, 0.12, 0.12)", "valence_spin_splitting_meV": 0, "valence_spin_splitting_coefficient_α_eV_Å": 0, "conduction_spin_splitting_meV": 0, "conduction_spin_splitting_coefficient_α_eV_Å": 0}, "ground_state": {"method": "r²SCAN", "program": "dft", "energy_above_hull_meV_per_atom": 0, "magnetic_order": "none"}, "notes_on_the_results": {"notes": ["Without the coupling, the valence edge at Γ has three levels within 1.0 meV. With it, the second pair of levels there lies under 1 meV lower than the first, and the third 84 meV lower. The closest fit to one threefold level has a split-off energy of 84 meV. That doesn't count as a value, since without the coupling another level lies only 209 meV beyond them, and may be among those pairs.", "Without the coupling, the conduction edge isn't a threefold level that lies clear of the other bands, so it gets no split-off energy.", "The remaining notes are on the crystal's structure and ground state.", "The crystal's relaxation began in space group R-3c with 32 atoms in the primitive cell, and ended within 0.03 Å of the higher symmetry of space group Fm-3c."]}, "run_times": {"this_property": ["r²SCAN+SOC single point with band energies (32 atoms, 3×3×3 k-mesh, with a search for the band edges over many further k-points): 12 s on 16 vCPUs (Intel Xeon)."]}}